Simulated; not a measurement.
{"formula": "FeO", "space_group": "P2_1/m", "property": "the elastic constants, and the bulk, shear and Young's moduli", "method": {"name": "small strains, starting from the crystal as relaxed in revPBE", "program": "our DFT code", "run_in": "revPBE", "as_run": ["Our DFT code strained the relaxed crystal, in revPBE."], "in_general": "The cell is strained slightly along each independent direction, its atoms are relaxed, and the elastic constants are read from the stresses, in the ground state's own method and magnetic order. The moduli are Hill's means for a dense polycrystal at 0 K. They say how a perfect crystal gives at first, and nothing of when it yields or breaks. Our DFT code, VASP or ABINIT gives the forces and stresses, and our own scripts fit the constants to them. Outside our DFT code they also relax the atoms, and they correct VASP's stress for its cutoff.", "caveats": ["The ground state's runs didn't search the filling of the open d or f shell, so a state of lower energy, perhaps with a gap, may have been missed.", "Real wüstite lacks some of its Fe. This is ideal FeO, starting from the slightly rhombohedral cell that was measured at 10 K."]}, "notes": ["Our DFT code strained the relaxed crystal, in revPBE."], "caution": "Some of these results are doubtful; see the notes after them.", "values": {"bulk_modulus_in_GPa": null, "shear_modulus_in_GPa": null, "Young's_modulus_in_GPa": null}, "structure": {"cell": {"a": 3.052, "b": 2.98, "c": 4.436, "beta": 95.63}, "sites": [["Fe", "2e", 0.2029, 0.25, 0.2139], ["O", "2e", 0.2814, 0.25, 0.7269]], "relaxed_in": "revPBE", "starting_structure": "a measured one from the Crystallography Open Database"}, "notes_on_the_results": {"notes": ["Stiffness: no reliable result. A strained cell lies 2.6 meV per atom lower than it would if its stress were linear in the strain, so the stresses give no reliable elastic constants. That can happen where a strain lets an open shell's orbitals or spins settle into another state, or where the crystal is near an instability.", "A linear fit to the stresses all the same gives, in GPa, C₁₁ = 262, C₁₂ = 126, C₁₃ = 120, C₂₂ = 262, C₂₃ = 100, C₃₃ = 214, C₄₄ = −72.3, C₅₅ = 60.3, C₆₆ = 29.3, C₁₅ = −0.8, C₂₅ = −17.9, C₃₅ = −6.5, C₄₆ = 56.9 (atoms relaxed under strains of about 2%, x along a and y in the plane of a and b). By those the crystal would be mechanically unstable. These numbers may be far off, and don't count as results."]}, "run_times": {"this_calculation": ["Our DFT code, revPBE relaxation in a fixed cell for the elastic constants, 9 runs (8 atoms, 3,696 k-points, spin-polarised): from 44 s (2 steps) to 8.4 min (9 steps) on 16 vCPUs, summing to 35 min.", "Our DFT code, revPBE single point for the elastic constants (8 atoms, 3,696 k-points, spin-polarised): 50 s on 16 vCPUs (Intel Xeon).", "Together these used 9.4 vCPU-hours."]}}